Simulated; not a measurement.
{"fragment": "SiCl2SiCl3", "formula": "Si2Cl5", "face": "NiSi₂(111)", "about": "Part of a network of reactions for the thermal atomic layer deposition of NiSi2 on itself. The slab was cut from the crystal at rev-vdW-DF2's lattice (a = 5.437 Å), and is 10.9 Å thick, with its lowest 50% of atoms held and Si outermost. In rev-vdW-DF2 it had the lowest surface energy of 18 endings of 9 low-index faces that aren't polar, each in its smallest cell, at chemical potentials midway between those of the film's equilibria with its two neighbouring solids. In rev-vdW-DF2's tests of this slab with Cl, CO and an adatom, a finer k-mesh than the energies' moved an energy of adsorption by up to 0.02 eV (2.5%), a wider cell (where the site was the same) by 0.009 eV (1.1%), and more held layers by 0.01 eV (1.2%), where the percentages are of those energies' mean size.", "method": "Plane-wave PAW DFT. rev-vdW-DF2 made the structures and vibrations, from starts that learned potentials proposed, and r²SCAN+rVV10, optB88-vdW and RPBE are single points on those structures. optB88-vdW is close kin to rev-vdW-DF2, so their agreement shows little, and RPBE has no dispersion, so it binds large fragments too weakly. A star marks what is adsorbed. Each fragment is alone in its cell on a clean face, where a film that grows is crowded and rough. Energies are electronic, with no zero-point energy unless they say so. The slab is Ni36Si72, with its lowest 54 atoms held, in a cell of 1.15 nm² by 30 Å, with a dipole correction. Its k-mesh is 2×2 shifted for structures and 3×3 shifted for energies, which are extrapolated from a Gaussian smearing of 0.2 eV. Each energy had a search for lower electronic states. rev-vdW-DF2's also tested for a magnet, and the other methods have spin only where it found one. Free molecules and solids were relaxed in rev-vdW-DF2 too, in cells and meshes of their own, and each method has one cutoff for them and the slab. Atoms count as bonded within 1.22 times the sum of their covalent radii plus 0.1 Å, and hollows of different stacking aren't told apart. Wavenumbers are with the slab held still, so by the reduced mass the stretch of a bond to one of its atoms is too low, by up to about half where that atom is much the lighter.", "search": "The learned potential PET-MAD relaxed 112 starts, which were made by docking it at random sites. It then tried 96 changes to the lowest. Another learned potential relaxed 144 more starts. DFT relaxed 1 of the proposed structures.", "known_errors": ["Against 9 binding energies of H, O and small molecules on Ru, Rh and Ir, derived from measurements, the mean absolute error was 0.33 eV (29% of the mean size) in rev-vdW-DF2, 0.49 (43%) in r²SCAN+rVV10, 0.33 (29%) in optB88-vdW and 0.29 (25%) in RPBE. In rev-vdW-DF2, all of them were too strong. RPBE's error is mostly that of NH₃ and two alkanes, which it binds too weakly or not at all. In rev-vdW-DF2, 7 differences between them of over 0.2 eV (0.61 on average) were 25% off, and 100% had the right sign. So rev-vdW-DF2 missed our pass mark (0.2 eV and 25%, with differences under 50% off and 85% right in sign). Trends between faces are barely tested. No measured case had a halogen, a precursor or a large ligand, or was on Mo or a compound.", "A random 75 early fragments were searched again, about three times as hard and from another seed. In rev-vdW-DF2 that found a state over 0.1 eV lower (3% of a mean formation energy) in 6 of them, by at most 0.8 eV. The larger ones among them had had about 50 to 65 starts on PET-MAD, where later ones have 112."], "first_starts_that_became_something_else_on_PET-MAD": {"SiCl3SiCl* + Cl*": 17, "SiCl2SiCl2* + Cl*": 6, "SiCl3Si* + 2 Cl*": 3, "SiCl2SiCl* + 2 Cl*": 1}, "formation_energy_eV": {"reaction": "5 HCl(g) + 2 SiH4(g) → SiCl2SiCl3* + 6.5 H2(g)", "rev-vdW-DF2": -5.01, "r²SCAN+rVV10": -5.18, "optB88-vdW": -5.27, "RPBE": -3.41, "range": "1.86 eV, 39% of their mean size (0.26 eV without RPBE)", "signs": "agree"}, "in_rev-vdW-DF2": {"bonded": "Si to 1 Si", "bonds_to_the_slab_Å": {"Si2–Si(s)": [2.36]}, "own_bonds_Å": {"Cl1–Si2": 2.08, "Si2–Cl3": 2.08, "Si2–Si4": 2.36, "Si4–Cl5": 2.06, "Si4–Cl6": 2.05, "Si4–Cl7": 2.06}, "bader_charge_e": -0.24, "bader_charges_e": {"Cl1": -0.73, "Si2": 1.36, "Cl3": -0.73, "Si4": 2.03, "Cl5": -0.73, "Cl6": -0.71, "Cl7": -0.73}, "work_function_eV": {"clean": 4.74, "with_it": 5.03}, "largest_move_of_a_slab_atom_Å": 0.03, "wavenumbers_cm-1": "3 24 26 34 48 62 84 98 106 116 136 168 186 200 260 373 471 518 543 545 565", "structure_Å": "Cl1 0.00 0.00 2.96; Si2 -0.16 -1.99 2.37; Cl3 1.53 -3.00 3.01; Si4 -1.88 -2.81 3.76; Cl5 -2.22 -4.81 3.43; Cl6 -1.33 -2.57 5.72; Cl7 -3.64 -1.79 3.45; Si(s) -0.31 -2.11 0.01"}, "run_times": ["a search for a fragment's poses with the learned potential PET-MAD (115 atoms): 915 s on 16 vCPUs (AMD EPYC).", "relaxations with a learned potential, and not DFT (115 atoms): 18 s on one shared H100.", "rev-vdW-DF2 relaxation of a slab, 2 runs (108 to 115 atoms): 33 to 198 s each on 16 vCPUs (AMD EPYC).", "rev-vdW-DF2 single point on a slab, with a search for lower electronic states, 3 runs (108 to 115 atoms): 26 to 665 s each on 16 vCPUs (AMD EPYC, Intel Xeon).", "r²SCAN+rVV10 single point on a slab, with a search for lower electronic states, 2 runs (108 to 115 atoms): 154 to 223 s each on 16 vCPUs (AMD EPYC).", "optB88-vdW single point on a slab, with a search for lower electronic states, 2 runs (108 to 115 atoms): 47 to 108 s each on 16 vCPUs (AMD EPYC).", "RPBE single point on a slab, with a search for lower electronic states, 2 runs (108 to 115 atoms): 34 to 46 s each on 16 vCPUs (AMD EPYC).", "rev-vdW-DF2 force constants of an adsorbate by finite differences in the DFT code, 2 runs (115 atoms): 325 to 647 s each on 16 vCPUs (AMD EPYC)."]}